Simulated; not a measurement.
{"formula": "Sc2Pd2GaAl3", "space_group": "Cm", "property": "optical response and colour of a metal", "method": {"name": "r²SCAN", "program": "dft", "known_error": "In our tests on 21 metals, its reflectance near 633 nm missed the measured one by 4 percentage points in the median, but by 19 to 28 in copper, TiN and AuAl₂, and in an earlier test by 38 in VN."}, "notes": ["The spectrum is that of independent particles, without local fields or spin–orbit coupling. The free electrons' damping isn't calculated, but taken as 0.1 eV. The transitions between bands are smeared by 0.1 eV, and their lifetimes, which would smooth peaks and dips, are left out.", "A reflectance is a flat surface's at normal incidence, and the colour is that of its mirror reflection in daylight. They and ε are means over polarisations. The film is free-standing and has that mean ε, and the sunlight is AM1.5G. The sphere is far smaller than the wavelength, and a value for a range is a mean over photon energy.", "The lowest plasmon is taken as the first energy at which ε₁ rises through zero with an ε₂ under 2, or under 5 if that zero is sharp. The strongest peak of energy loss can lie far higher. Over 8 eV ε₁ often grazes zero, so the plasmon can be many eV wide, and another zero could have counted. Its energy hasn't been tested against measurement."], "values": {"unscreened_plasma_energy_of_free_electrons_eV": 3.93, "least_unscreened_plasma_energy_over_polarisations_eV": 3.12, "polarisation_of_plasmon_and_onset": "in the direction in which the crystal conducts best", "lowest_plasmon_eV": 15.3, "interband_onset_eV": null, "reflectance_percent": {"450 nm": 48, "550 nm": 54, "633 nm": 56, "650 nm": 56}, "permittivity_at_633_nm": {"ε1": -2.9, "ε2": 20}, "interband_ε2": {"0.5 eV": 42, "0.75 eV": 29, "1 eV": 30, "1.25 eV": 32, "1.5 eV": 26, "2 eV": 19, "3 eV": 11, "5 eV": 10}, "plasmonic_quality_−ε1/ε2_at_633_nm": 0.15, "colour_CIELAB": {"L*": 78, "a*": 1, "b*": 6, "C*": 6}, "sunlight_absorbed_by_an_opaque_piece_percent": 43, "daylight_through_a_10_nm_film_percent": 27, "width_of_hyperbolic_range_eV": 0.0, "absorption_of_a_small_sphere_in_water_um2_per_um3": {"400 to 700 nm": 18, "700 to 1350 nm": 5.2}, "mean_interband_ε2_from_800_to_2500_nm": 31}, "structure": {"cell": {"a": 9.766, "b": 4.205, "c": 6.666, "beta": 90.34}, "sites": [["Sc", "2a", 0, 0, 0], ["Sc", "2a", 0.1509, 0, 0.5054], ["Pd", "2a", 0.2805, 0, 0.0022], ["Pd", "2a", 0.8682, 0, 0.5054], ["Ga", "2a", 0.447, 0, 0.7067], ["Al", "2a", 0.4373, 0, 0.3071], ["Al", "2a", 0.7133, 0, 0.2047], ["Al", "2a", 0.7121, 0, 0.8051]], "relaxed_in": "r²SCAN", "starting_structure": "a calculated one from the Open Quantum Materials Database"}, "ground_state": {"method": "r²SCAN", "program": "dft", "energy_above_hull_meV_per_atom": 18, "magnetic_order": "none"}, "notes_on_the_results": {"notes": ["The free electrons' plasma energy is 3.93 eV (4.6 along b, 4.0 at 3° from a and 3.1 nearly perpendicular to the ab plane). The plasmon is given for light polarised in the direction in which the crystal conducts best. That polarisation's ε₁ first rises through zero at 1.48 eV, but with an ε₂ of 19 that is too damped to count as a plasmon. The lowest zero that is sharp, or has little loss, is the plasmon at 15.30 eV.", "For light polarised in the direction in which the crystal conducts best, the ε₂ of the transitions between bands is already over 1 at 0.3 eV, the lowest energy that is looked at, so no onset is given. A clear window, in which it stays under 1 just above the plasmon, is looked for only where the plasmon lies under 5 eV.", "At 633 nm, depending on the polarisation, the reflectance runs from 52 to 59%, a contrast of 7 points.", "The absorption of a small sphere of it in water has no strong, clear peak between 0.5 and 5 eV, but rises to 49 μm² per μm³ by 5 eV. The sphere's plasmon needs ε₁ near −3.5 and a small ε₂.", "From 2.39 eV to 5.41 eV, ε₁ is negative for one polarisation and positive for another, and that is the widest of several such stretches. But to count as hyperbolic it has to be larger in size than ε₂ in both, and no such range is 0.05 eV wide. Within that stretch it comes nearest at 3.04 eV, where ε is −3.1 + 6.7i at 8° from a and 4.5 + 10i along b."]}, "run_times": {"this_property": ["r²SCAN single point with independent-particle optics (8 atoms, 480 k-points, 240-point k-mesh for the optics, 102 bands, k·p interpolation between the k-points): 1.9 min on 4 vCPUs (AMD EPYC)."]}}